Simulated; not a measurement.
{"formula": "Ag2WSe4", "space_group": "I-42m", "property": "large polarons", "method": {"name": "r²SCAN+rVV10, by Fröhlich's model and Feynman's solution of it, from the band masses, the Born charges and the vibrations at Γ, with the response to a field in r²SCAN", "program": "dft", "known_error": "In our tests on six simple semiconductors and halides, the electrons' coupling lay within 20% of the value that follows from measurements in five (listed by Devreese, arXiv:cond-mat/0004497) and was half of it in CuCl (whose measured phonon we took from memory), and holes, edges of d or f bands and compounds of Pb, Bi or Po weren't tested."}, "notes": ["Spin–orbit coupling is left out. Where an edge is made of the levels of W or Se, other than s levels, it can change that carrier's mass severalfold, and the other values change with the mass.", "Masses are in electron masses, at the polar phonons' energy from each band edge, and α is the Fröhlich coupling. The model leaves out short-range forces, which can trap a carrier whatever its α.", "Here k is in the reciprocal vectors of the cell that is given.", "The remaining notes are on the crystal's structure and ground state.", "r²SCAN+rVV10 puts Cu's and Ag's filled d levels too high, so such a compound's gap is typically 0.6 to 1.1 eV too narrow, and can close."], "caution": "Some of these results are doubtful; see the notes after them.", "structure": {"cell": {"a": 5.991, "c": 10.372}, "sites": [["Ag", "4c", 0, 0.5, 0], ["W", "2a", 0, 0, 0], ["Se", "8i", 0.218, 0.218, 0.1437]], "relaxed_in": "r²SCAN+rVV10", "starting_structure": "a calculated one, made by putting other elements into a structure from the Materials Project or the Crystallography Open Database and relaxing it with the learned potential PET-OMat"}, "values": {"electron_frohlich_coupling": 0.26, "electron_polaron_binding_meV": 6.9, "electron_polaron_mass_m_e": 1.4, "hole_frohlich_coupling": null, "hole_polaron_binding_meV": null, "hole_polaron_mass_m_e": null, "mean_longitudinal_polar_phonon_meV": 27}, "ground_state": {"method": "r²SCAN+rVV10", "program": "dft", "energy_above_hull_meV_per_atom": 94, "magnetic_order": "none"}, "notes_on_the_results": {"notes": ["ε∞ is 6.93 and ε₀ is 7.39, and 1/ε∞ − 1/ε₀, as a mean over directions, is 0.00901. The longitudinal polar modes that screen most lie between 14 and 36 meV.", "Electrons, at the zone-boundary point k = (0, 0, 1): the conductivity mass is 1.3, and α uses ⟨√m⟩² = 1.5. Summed over the polar modes, α is 0.26, and with a mean phonon of 27 meV the length √(ħ/2mω) is 9.8 Å. The polaron is bound by 6.9 meV, and its mass is 1.4. With the band's anisotropy, the coupling is taken to add to the polaron's mass as α = 0.31 would in a round band. By direction and band, the masses run from about 0.61 to 2.7 or more, so one mass stands for them only roughly. Another valley at Γ, 0.09 eV further from the gap, is left out.", "Holes, at the zone-boundary point k = (0.5, 0.5, 0): the conductivity mass is 0.84, and α uses ⟨√m⟩² = 1.4. Summed over the polar modes, α is 0.24, and with a mean phonon of 27 meV the length √(ħ/2mω) is 10.1 Å. The polaron is bound by 6.5 meV, and its mass is 0.91. With the band's anisotropy, the coupling is taken to add to the polaron's mass as α = 0.46 would in a round band. By direction and band, the masses run from about 0.33 to 33 or more, so one mass stands for them only roughly. None of these numbers for the holes counts as a value, since in some directions their band turns back short of the energy at which its mass is fitted, which can make the conductivity mass several times too light.", "With so narrow a calculated gap, ε∞ and a light band's mass can be far off, and the polarons' values with them."]}, "run_times": {"this_property": ["r²SCAN+rVV10 finite-difference Γ-point phonons with their ground state (7 atoms, 147 k-points): 2.2 min on 4 vCPUs (Intel Xeon 6975P-C).", "r²SCAN DFPT permittivity and Born charges with their ground state (7 atoms, 147 k-points, further k-points of its own for the field's response): 38 s on 4 vCPUs (Intel Xeon Platinum 8488C).", "r²SCAN+rVV10 single point with band energies, 6 runs (7 atoms, 75 k-points): from 8 s (bands at 3 k-points) to 24 s (bands at 49 k-points) on 4 vCPUs, summing to 91 s.", "Together these used 18 vCPU-minutes."]}}